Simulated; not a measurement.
{"series": "A free film of monoclinic (P2₁/c) Hf0.5Zr0.5O2 with (-101) faces, 8 layers of cations thick, bare", "what_changes": "the strain", "about": "These values are gathered from the members' own records, and the series may have further members that aren't given here. A pair of members is compared in the methods that have both. The methods disagree on it if two put it in opposite orders, each by more than any stated margin, and it's otherwise too close to tell if one is within that margin. Signs are counted likewise. A percentage is null where the mean size is within the margin. Agreement between methods doesn't show that they're right.", "quantities": [{"quantity": "the mean surface energy of its two faces, in J/m²", "methods_and_checks": ["Single points, in VASP unless another code is named, on r²SCAN+rVV10 structures that the learned potential PET-MAD searched, at 0 K with static nuclei. One-shot HSE06 is HSE06's energy and levels on r²SCAN+rVV10's orbitals, without self-consistency. r²SCAN+rVV10's bare surface energies, as means over Wulff shapes, against 17 measured on oxides, nearly all by calorimetry on powders: 28% off on average (our mark is 25%), and 7 are too large in size; the changes between them are 79% off (mark 50%), and 37 of 49 go the right way. This missed our marks. The measurements disagree too: monoclinic ZrO2 has 3.45 J/m² by its heat of solution (Radha et al., 2009), and 1.93 by that of adsorbing water (Drazin and Castro, 2015). r²SCAN+rVV10's shifts of the outer atoms, against 18 from diffraction on TiO2, Al2O3, MgO and ZnO: 64% off on average (our mark is 40%), and 12 are too large in size; 16 of 18 have the right sign. This missed our marks. A search with twice the effort, from another seed, found a lower form, by over 0.02 J/m², in 0 of 40 bare films that keep their phase. The largest gain was 0.00 J/m², or 0% of their mean surface energy. The records give the forms so found, but a film with no such start may have missed as much."], "members": [{"member": "at -3% biaxial strain", "r²SCAN+rVV10": 1.7, "r²SCAN": 1.459, "PBEsol": 1.379, "LDA": 1.631, "one-shot HSE06": 1.33, "HSE06": 1.326}, {"member": "at -1.5% biaxial strain", "r²SCAN+rVV10": 1.756, "r²SCAN": 1.51, "PBEsol": 1.426, "LDA": 1.674, "one-shot HSE06": 1.378, "HSE06": 1.372}, {"member": "at its crystal's own lattice", "r²SCAN+rVV10": 1.726, "r²SCAN": 1.528, "PBEsol": 1.403, "LDA": 1.578, "one-shot HSE06": 1.414, "HSE06": 1.411}, {"member": "at +1.5% biaxial strain", "r²SCAN+rVV10": 1.651, "r²SCAN": 1.457, "PBEsol": 1.328, "LDA": 1.487, "one-shot HSE06": 1.343, "HSE06": 1.339}, {"member": "at +3% biaxial strain", "r²SCAN+rVV10": 1.56, "r²SCAN": 1.371, "PBEsol": 1.244, "LDA": 1.39, "one-shot HSE06": 1.256, "HSE06": 1.252, "PBEsol in Quantum ESPRESSO": 1.232}, {"member": "with its lattice free", "r²SCAN+rVV10": 1.683, "r²SCAN": 1.481, "PBEsol": 1.359, "LDA": 1.547, "one-shot HSE06": 1.377, "HSE06": 1.374}], "agreement": {"margin": 0.02, "all methods": {"on_each_member's_sign": {"agree": 6, "disagree": 0}, "on_each_pair's_order": {"agree": 10, "disagree": 3, "too_close_to_tell": 2}}, "r²SCAN against r²SCAN+rVV10": {"on_each_member's_sign": {"agree": 6, "disagree": 0}, "on_each_pair's_order": {"agree": 12, "disagree": 0, "too_close_to_tell": 3}, "mean_difference": -0.212, "mean_absolute_difference_as_percent_of_the_mean_size": 12.6, "mean_absolute_difference_in_changes_between_members_as_percent_of_their_mean_size": 35.2}, "PBEsol against r²SCAN+rVV10": {"on_each_member's_sign": {"agree": 6, "disagree": 0}, "on_each_pair's_order": {"agree": 14, "disagree": 0, "too_close_to_tell": 1}, "mean_difference": -0.323, "mean_absolute_difference_as_percent_of_the_mean_size": 19.2, "mean_absolute_difference_in_changes_between_members_as_percent_of_their_mean_size": 6.5}, "LDA against r²SCAN+rVV10": {"on_each_member's_sign": {"agree": 6, "disagree": 0}, "on_each_pair's_order": {"agree": 13, "disagree": 1, "too_close_to_tell": 1}, "mean_difference": -0.128, "mean_absolute_difference_as_percent_of_the_mean_size": 7.6, "mean_absolute_difference_in_changes_between_members_as_percent_of_their_mean_size": 62.4}, "one-shot HSE06 against r²SCAN+rVV10": {"on_each_member's_sign": {"agree": 6, "disagree": 0}, "on_each_pair's_order": {"agree": 11, "disagree": 1, "too_close_to_tell": 3}, "mean_difference": -0.33, "mean_absolute_difference_as_percent_of_the_mean_size": 19.6, "mean_absolute_difference_in_changes_between_members_as_percent_of_their_mean_size": 46.3}, "HSE06 against r²SCAN+rVV10": {"on_each_member's_sign": {"agree": 6, "disagree": 0}, "on_each_pair's_order": {"agree": 11, "disagree": 1, "too_close_to_tell": 3}, "mean_difference": -0.334, "mean_absolute_difference_as_percent_of_the_mean_size": 19.9, "mean_absolute_difference_in_changes_between_members_as_percent_of_their_mean_size": 47.3}}}, {"quantity": "the film's energy over the compound's usual crystal, in meV per cation", "methods_and_checks": ["Single points, in VASP unless another code is named, on r²SCAN+rVV10 structures that the learned potential PET-MAD searched, at 0 K with static nuclei. One-shot HSE06 is HSE06's energy and levels on r²SCAN+rVV10's orbitals, without self-consistency. r²SCAN+rVV10's bare surface energies, as means over Wulff shapes, against 17 measured on oxides, nearly all by calorimetry on powders: 28% off on average (our mark is 25%), and 7 are too large in size; the changes between them are 79% off (mark 50%), and 37 of 49 go the right way. This missed our marks. The measurements disagree too: monoclinic ZrO2 has 3.45 J/m² by its heat of solution (Radha et al., 2009), and 1.93 by that of adsorbing water (Drazin and Castro, 2015). r²SCAN+rVV10's shifts of the outer atoms, against 18 from diffraction on TiO2, Al2O3, MgO and ZnO: 64% off on average (our mark is 40%), and 12 are too large in size; 16 of 18 have the right sign. This missed our marks. A search with twice the effort, from another seed, found a lower form, by over 0.02 J/m², in 0 of 40 bare films that keep their phase. The largest gain was 0.00 J/m², or 0% of their mean surface energy. The records give the forms so found, but a film with no such start may have missed as much."], "members": [{"member": "at -3% biaxial strain", "r²SCAN+rVV10": 505.3, "r²SCAN": 447.1, "PBEsol": 408.4, "LDA": 447.3, "one-shot HSE06": 401.2, "HSE06": 399.5}, {"member": "at -1.5% biaxial strain", "r²SCAN+rVV10": 483.5, "r²SCAN": 420.2, "PBEsol": 388.9, "LDA": 439.5, "one-shot HSE06": 377.7, "HSE06": 375.9}, {"member": "at its crystal's own lattice", "r²SCAN+rVV10": 471.9, "r²SCAN": 417.6, "PBEsol": 383.5, "LDA": 431.4, "one-shot HSE06": 386.6, "HSE06": 385.6}, {"member": "at +1.5% biaxial strain", "r²SCAN+rVV10": 483.2, "r²SCAN": 425.6, "PBEsol": 397.0, "LDA": 458.6, "one-shot HSE06": 401.9, "HSE06": 401.0}, {"member": "at +3% biaxial strain", "r²SCAN+rVV10": 525.0, "r²SCAN": 463.4, "PBEsol": 440.5, "LDA": 518.3, "one-shot HSE06": 446.9, "HSE06": 445.9}, {"member": "with its lattice free", "r²SCAN+rVV10": 460.0, "r²SCAN": 404.7, "PBEsol": 371.4, "LDA": 423.0, "one-shot HSE06": 376.3, "HSE06": 375.5}], "agreement": {"margin": 3.0, "all methods": {"on_each_member's_sign": {"agree": 6, "disagree": 0}, "on_each_pair's_order": {"agree": 11, "disagree": 2, "too_close_to_tell": 2}}, "r²SCAN against r²SCAN+rVV10": {"on_each_member's_sign": {"agree": 6, "disagree": 0}, "on_each_pair's_order": {"agree": 13, "disagree": 0, "too_close_to_tell": 2}, "mean_difference": -58.4, "mean_absolute_difference_as_percent_of_the_mean_size": 12.0, "mean_absolute_difference_in_changes_between_members_as_percent_of_their_mean_size": 15.2}, "PBEsol against r²SCAN+rVV10": {"on_each_member's_sign": {"agree": 6, "disagree": 0}, "on_each_pair's_order": {"agree": 14, "disagree": 0, "too_close_to_tell": 1}, "mean_difference": -89.9, "mean_absolute_difference_as_percent_of_the_mean_size": 18.4, "mean_absolute_difference_in_changes_between_members_as_percent_of_their_mean_size": 20.5}, "LDA against r²SCAN+rVV10": {"on_each_member's_sign": {"agree": 6, "disagree": 0}, "on_each_pair's_order": {"agree": 13, "disagree": 1, "too_close_to_tell": 1}, "mean_difference": -35.1, "mean_absolute_difference_as_percent_of_the_mean_size": 7.2, "mean_absolute_difference_in_changes_between_members_as_percent_of_their_mean_size": 74.8}, "one-shot HSE06 against r²SCAN+rVV10": {"on_each_member's_sign": {"agree": 6, "disagree": 0}, "on_each_pair's_order": {"agree": 11, "disagree": 1, "too_close_to_tell": 3}, "mean_difference": -89.7, "mean_absolute_difference_as_percent_of_the_mean_size": 18.4, "mean_absolute_difference_in_changes_between_members_as_percent_of_their_mean_size": 49.0}, "HSE06 against r²SCAN+rVV10": {"on_each_member's_sign": {"agree": 6, "disagree": 0}, "on_each_pair's_order": {"agree": 11, "disagree": 1, "too_close_to_tell": 3}, "mean_difference": -90.9, "mean_absolute_difference_as_percent_of_the_mean_size": 18.6, "mean_absolute_difference_in_changes_between_members_as_percent_of_their_mean_size": 50.6}}}, {"quantity": "the film's gap, in eV", "methods_and_checks": ["Single points, in VASP unless another code is named, on r²SCAN+rVV10 structures that the learned potential PET-MAD searched, at 0 K with static nuclei. One-shot HSE06 is HSE06's energy and levels on r²SCAN+rVV10's orbitals, without self-consistency. The crystals' ionisation energies in HSE06, one-shot or self-consistent, against 9 from photoemission on oxides and GaN: 7% off on average (our mark is 10%), and 3 are too large in size; the changes between them are 71% off (mark 50%), and 24 of 27 go the right way. This missed our marks. A search with twice the effort, from another seed, found a lower form, by over 0.02 J/m², in 0 of 40 bare films that keep their phase. The largest gain was 0.00 J/m², or 0% of their mean surface energy. The records give the forms so found, but a film with no such start may have missed as much. One-shot gaps are wider than self-consistent ones by 10% in TiO2, 32% in CeO2, and within 5% of them in our other compounds that had both."], "members": [{"member": "at -3% biaxial strain", "r²SCAN+rVV10": 4.18, "one-shot HSE06": 5.42, "HSE06": 5.33}, {"member": "at -1.5% biaxial strain", "r²SCAN+rVV10": 4.15, "one-shot HSE06": 5.37, "HSE06": 5.27}, {"member": "at its crystal's own lattice", "r²SCAN+rVV10": 4.6, "one-shot HSE06": 5.81, "HSE06": 5.71}, {"member": "at +1.5% biaxial strain", "r²SCAN+rVV10": 4.57, "one-shot HSE06": 5.79, "HSE06": 5.68}, {"member": "at +3% biaxial strain", "r²SCAN+rVV10": 4.53, "one-shot HSE06": 5.74, "HSE06": 5.61}, {"member": "with its lattice free", "r²SCAN+rVV10": 4.63, "one-shot HSE06": 5.84, "HSE06": 5.75}], "agreement": {"margin": 0.05, "all methods": {"on_each_member's_sign": {"agree": 6, "disagree": 0}, "on_each_pair's_order": {"agree": 10, "disagree": 0, "too_close_to_tell": 5}}, "one-shot HSE06 against r²SCAN+rVV10": {"on_each_member's_sign": {"agree": 6, "disagree": 0}, "on_each_pair's_order": {"agree": 10, "disagree": 0, "too_close_to_tell": 5}, "mean_difference": 1.22, "mean_absolute_difference_as_percent_of_the_mean_size": 27.4, "mean_absolute_difference_in_changes_between_members_as_percent_of_their_mean_size": 5.1}, "HSE06 against r²SCAN+rVV10": {"on_each_member's_sign": {"agree": 6, "disagree": 0}, "on_each_pair's_order": {"agree": 11, "disagree": 0, "too_close_to_tell": 4}, "mean_difference": 1.11, "mean_absolute_difference_as_percent_of_the_mean_size": 25.1, "mean_absolute_difference_in_changes_between_members_as_percent_of_their_mean_size": 10.5}}}, {"quantity": "the crystal's ionisation energy through the film's faces, as their mean, in eV", "methods_and_checks": ["Single points, in VASP unless another code is named, on r²SCAN+rVV10 structures that the learned potential PET-MAD searched, at 0 K with static nuclei. One-shot HSE06 is HSE06's energy and levels on r²SCAN+rVV10's orbitals, without self-consistency. The crystals' ionisation energies in HSE06, one-shot or self-consistent, against 9 from photoemission on oxides and GaN: 7% off on average (our mark is 10%), and 3 are too large in size; the changes between them are 71% off (mark 50%), and 24 of 27 go the right way. This missed our marks. A search with twice the effort, from another seed, found a lower form, by over 0.02 J/m², in 0 of 40 bare films that keep their phase. The largest gain was 0.00 J/m², or 0% of their mean surface energy. The records give the forms so found, but a film with no such start may have missed as much. One-shot gaps are wider than self-consistent ones by 10% in TiO2, 32% in CeO2, and within 5% of them in our other compounds that had both."], "members": [{"member": "at -3% biaxial strain", "r²SCAN+rVV10": 6.87, "one-shot HSE06": 7.6, "HSE06": 7.57}, {"member": "at -1.5% biaxial strain", "r²SCAN+rVV10": 6.81, "one-shot HSE06": 7.55, "HSE06": 7.51}, {"member": "at its crystal's own lattice", "r²SCAN+rVV10": 6.7, "one-shot HSE06": 7.44, "HSE06": 7.37}, {"member": "at +1.5% biaxial strain", "r²SCAN+rVV10": 6.6, "one-shot HSE06": 7.34, "HSE06": 7.27}, {"member": "at +3% biaxial strain", "r²SCAN+rVV10": 6.54, "one-shot HSE06": 7.27, "HSE06": 7.18}, {"member": "with its lattice free", "r²SCAN+rVV10": 6.84, "one-shot HSE06": 7.58, "HSE06": 7.51}], "agreement": {"margin": 0.05, "all methods": {"on_each_member's_sign": {"agree": 6, "disagree": 0}, "on_each_pair's_order": {"agree": 12, "disagree": 0, "too_close_to_tell": 3}}, "one-shot HSE06 against r²SCAN+rVV10": {"on_each_member's_sign": {"agree": 6, "disagree": 0}, "on_each_pair's_order": {"agree": 12, "disagree": 0, "too_close_to_tell": 3}, "mean_difference": 0.737, "mean_absolute_difference_as_percent_of_the_mean_size": 11.0, "mean_absolute_difference_in_changes_between_members_as_percent_of_their_mean_size": 3.2}, "HSE06 against r²SCAN+rVV10": {"on_each_member's_sign": {"agree": 6, "disagree": 0}, "on_each_pair's_order": {"agree": 13, "disagree": 0, "too_close_to_tell": 2}, "mean_difference": 0.675, "mean_absolute_difference_as_percent_of_the_mean_size": 10.0, "mean_absolute_difference_in_changes_between_members_as_percent_of_their_mean_size": 15.7}}}, {"quantity": "the mean surface stress, in N/m", "methods_and_checks": ["Single points, in VASP unless another code is named, on r²SCAN+rVV10 structures that the learned potential PET-MAD searched, at 0 K with static nuclei. One-shot HSE06 is HSE06's energy and levels on r²SCAN+rVV10's orbitals, without self-consistency. It hasn't been checked against measurements. A search with twice the effort, from another seed, found a lower form, by over 0.02 J/m², in 0 of 40 bare films that keep their phase. The largest gain was 0.00 J/m², or 0% of their mean surface energy. The records give the forms so found, but a film with no such start may have missed as much."], "members": [{"member": "at -3% biaxial strain", "r²SCAN+rVV10": 3.49}, {"member": "at -1.5% biaxial strain", "r²SCAN+rVV10": 3.22}, {"member": "at its crystal's own lattice", "r²SCAN+rVV10": -0.92}, {"member": "at +1.5% biaxial strain", "r²SCAN+rVV10": -1.34}, {"member": "at +3% biaxial strain", "r²SCAN+rVV10": -1.68}]}]}